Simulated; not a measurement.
{"formula": "Ba2NbN3", "space_group": "C2/c", "property": "phonon spectrum", "method": {"name": "harmonic phonons by finite displacements in r²SCAN", "program": "The DFT code for the forces and phonopy 4.13 for the interpolation, with our own scripts for the force constants and sums", "known_error": "In our tests of r²SCAN on insulators without moments, the highest optical frequency at Γ, without any longitudinal shift, was typically 1.3% from the measured one (91 crystals) and the entropy at 298 K 1.2% (62), with nine in ten within about 6 and 4%, but one soft polar mode was 30% too low."}, "notes": ["The force constants are from frozen waves at 6 distinct wavevectors, on a superlattice that is at least 12 Å across.", "The LO–TO splitting is from Born charges and ε∞ found by perturbation theory with r²SCAN.", "The optical frequencies at Γ are without the shift of the longitudinal modes.", "The sums over the modes are given whether or not the crystal survives to each temperature, and leave out anharmonicity and thermal expansion.", "An instability between the calculated wavevectors could be missed, as could a weak one to a uniform strain.", "The Debye temperature is that of a Debye spectrum with the same mean frequency, and can lie far from the usual one, which rests on the sound waves.", "The dispersion's lines are in the reciprocal axes of the conventional cell, and run from Γ up to the wave that doubles the primitive cell. A point with * is interpolated, which is least sure for the lowest branches, and can make a real mode imaginary. At ζ = 0 the longitudinal modes have their shift for that direction.", "Wavevectors q are in the reciprocal axes of the conventional cell. After ≡ comes the shortest equivalent one.", "The remaining notes are on the crystal's structure and ground state.", "The gap in r²SCAN is typically 20 to 30% too narrow, by our tests."], "values": {"has_imaginary_modes": false, "highest_frequency_cm-1": 900, "optical_frequencies_at_gamma_cm-1": [45, 52, 56, 57, 62, 69, 71, 72, 74, 78, 88, 96, 98, 99, 102, 103, 107, 111, 114, 116, 121, 122, 126, 132, 133, 146, 149, 155, 157, 163, 173, 177, 193, 193, 196, 214, 229, 242, 253, 260, 266, 269, 279, 309, 325, 332, 333, 336, 340, 351, 358, 366, 381, 386, 393, 465, 469, 636, 638, 640, 658, 665, 675, 678, 740, 776, 787, 891, 896], "highest_longitudinal_frequency_at_gamma_cm-1": 900, "frequencies_at_zone_boundary_cm-1": {"q = (0, 0, 1/2)": [27, 27, 30, 30, 54, 54, 63, 63, 69, 69, 78, 78, 82, 82, 91, 91, 100, 100, 103, 103, 109, 109, 122, 122, 127, 127, 135, 135, 146, 146, 166, 166, 171, 171, 185, 185, 200, 200, 225, 225, 250, 250, 264, 264, 271, 271, 320, 320, 334, 334, 343, 343, 355, 355, 368, 368, 394, 394, 467, 467, 636, 636, 654, 654, 675, 675, 751, 751, 784, 784, 896, 896], "q = (1/2, 1/2, 0)": [41, 50, 52, 53, 63, 63, 68, 70, 74, 74, 78, 81, 82, 88, 89, 92, 99, 99, 102, 103, 110, 113, 115, 115, 134, 135, 144, 144, 151, 151, 155, 159, 179, 190, 198, 199, 226, 238, 239, 240, 252, 255, 258, 266, 274, 276, 279, 293, 325, 333, 348, 351, 366, 371, 374, 381, 406, 412, 465, 477, 637, 639, 650, 651, 668, 680, 695, 703, 833, 833, 878, 882], "q = (1/2, 1/2, 1/2)": [42, 48, 52, 52, 64, 65, 67, 69, 71, 74, 78, 81, 84, 88, 88, 96, 99, 99, 102, 106, 109, 112, 115, 116, 134, 135, 141, 141, 152, 153, 155, 156, 185, 187, 196, 198, 233, 234, 238, 243, 252, 253, 265, 266, 271, 275, 281, 286, 326, 339, 348, 353, 365, 367, 371, 382, 408, 409, 471, 472, 634, 645, 650, 651, 663, 687, 691, 702, 833, 833, 880, 880], "q = (1, 0, 0) ≡ (0, 1, 0)": [47, 48, 52, 52, 63, 67, 72, 73, 74, 76, 78, 79, 79, 86, 89, 94, 94, 96, 107, 111, 112, 114, 118, 119, 126, 127, 131, 135, 136, 147, 153, 157, 170, 170, 183, 186, 188, 193, 204, 234, 237, 254, 256, 256, 259, 287, 309, 332, 334, 335, 342, 345, 351, 353, 362, 377, 377, 387, 461, 477, 639, 652, 663, 672, 678, 684, 699, 730, 788, 790, 891, 895], "q = (1, 0, 1/2) ≡ (0, 1, 1/2)": [53, 53, 56, 56, 63, 63, 68, 68, 77, 77, 79, 79, 85, 85, 95, 95, 97, 97, 102, 102, 113, 113, 118, 118, 123, 123, 133, 133, 142, 142, 156, 156, 170, 170, 181, 181, 193, 193, 221, 221, 247, 247, 255, 255, 273, 273, 319, 319, 335, 335, 342, 342, 354, 354, 368, 368, 387, 387, 468, 468, 644, 644, 669, 669, 680, 680, 717, 717, 789, 789, 893, 893]}, "dispersion_cm-1": {"(ζ, 0, 0)": {"ζ = 0": [0, 0, 0, 45, 52, 56, 57, 62, 69, 71, 72, 75, 78, 90, 96, 98, 99, 102, 103, 107, 111, 114, 121, 122, 126, 132, 133, 145, 149, 155, 155, 157, 168, 177, 179, 193, 193, 196, 214, 229, 242, 254, 260, 266, 269, 280, 322, 332, 333, 336, 340, 344, 351, 358, 366, 381, 386, 393, 465, 469, 636, 638, 640, 660, 665, 675, 740, 776, 776, 787, 895, 896], "ζ = 1/2*": [45, 46, 50, 55, 58, 59, 66, 70, 74, 78, 81, 83, 83, 85, 88, 95, 97, 99, 102, 104, 113, 115, 116, 120, 132, 133, 141, 146, 151, 152, 157, 158, 180, 190, 192, 197, 227, 234, 239, 243, 251, 256, 260, 270, 272, 274, 279, 292, 327, 337, 344, 355, 363, 365, 379, 380, 405, 412, 467, 477, 638, 640, 651, 660, 664, 673, 696, 703, 833, 833, 879, 882], "ζ = 1": [47, 48, 52, 52, 63, 67, 72, 73, 74, 76, 78, 79, 79, 86, 89, 94, 94, 96, 107, 111, 112, 114, 118, 119, 126, 127, 131, 135, 136, 147, 153, 157, 170, 170, 183, 186, 188, 193, 204, 234, 237, 254, 256, 256, 259, 287, 309, 332, 334, 335, 342, 345, 351, 353, 362, 377, 377, 387, 461, 477, 639, 652, 663, 672, 678, 684, 699, 730, 788, 790, 891, 895]}, "(0, ζ, 0)": {"ζ = 0": [0, 0, 0, 45, 52, 56, 57, 62, 69, 71, 74, 74, 78, 88, 96, 98, 99, 102, 103, 107, 111, 115, 116, 121, 122, 126, 133, 146, 149, 155, 157, 163, 166, 173, 177, 193, 193, 196, 229, 230, 242, 253, 260, 269, 274, 279, 309, 325, 332, 333, 336, 342, 351, 358, 366, 381, 389, 393, 465, 477, 636, 638, 640, 658, 675, 678, 740, 763, 776, 787, 891, 896], "ζ = 1/2*": [24, 27, 52, 59, 61, 64, 64, 68, 70, 71, 72, 77, 82, 83, 93, 94, 98, 100, 101, 101, 107, 115, 117, 121, 122, 127, 131, 145, 146, 152, 154, 157, 171, 175, 177, 189, 192, 193, 217, 234, 237, 254, 256, 262, 270, 284, 310, 331, 333, 335, 335, 343, 354, 360, 366, 377, 384, 386, 464, 475, 639, 646, 648, 662, 676, 679, 724, 745, 782, 792, 891, 896], "ζ = 1": [47, 48, 52, 52, 63, 67, 72, 73, 74, 76, 78, 79, 79, 86, 89, 94, 94, 96, 107, 111, 112, 114, 118, 119, 126, 127, 131, 135, 136, 147, 153, 157, 170, 170, 183, 186, 188, 193, 204, 234, 237, 254, 256, 256, 259, 287, 309, 332, 334, 335, 342, 345, 351, 353, 362, 377, 377, 387, 461, 477, 639, 652, 663, 672, 678, 684, 699, 730, 788, 790, 891, 895]}, "(0, 0, ζ)": {"ζ = 0": [0, 0, 0, 45, 55, 56, 57, 62, 69, 71, 72, 78, 83, 88, 96, 98, 99, 102, 103, 107, 111, 114, 116, 121, 122, 126, 132, 133, 149, 155, 157, 157, 164, 177, 193, 193, 196, 204, 214, 229, 242, 254, 260, 266, 269, 279, 310, 332, 333, 336, 339, 340, 351, 358, 366, 381, 386, 395, 465, 469, 636, 638, 642, 665, 675, 675, 740, 765, 776, 787, 895, 896], "ζ = 1/4*": [13, 16, 29, 40, 43, 58, 62, 66, 67, 71, 72, 79, 85, 86, 91, 95, 100, 101, 103, 105, 110, 110, 118, 124, 124, 128, 132, 134, 148, 150, 160, 163, 166, 176, 185, 193, 198, 202, 217, 229, 245, 253, 263, 265, 266, 278, 313, 327, 334, 335, 341, 343, 353, 357, 365, 376, 389, 396, 466, 469, 636, 638, 646, 662, 675, 675, 743, 760, 780, 787, 896, 896], "ζ = 1/2": [27, 27, 30, 30, 54, 54, 63, 63, 69, 69, 78, 78, 82, 82, 91, 91, 100, 100, 103, 103, 109, 109, 122, 122, 127, 127, 135, 135, 146, 146, 166, 166, 171, 171, 185, 185, 200, 200, 225, 225, 250, 250, 264, 264, 271, 271, 320, 320, 334, 334, 343, 343, 355, 355, 368, 368, 394, 394, 467, 467, 636, 636, 654, 654, 675, 675, 751, 751, 784, 784, 896, 896]}}, "density_of_states": {"bin_width_cm-1": 50, "percent_of_modes": [4, 21, 16, 10, 6, 8, 7, 7, 1, 3, 0, 0, 3, 6, 2, 1, 2, 3]}, "mean_frequency_cm-1": 281, "mean_frequency_by_element_cm-1": {"Ba": 93, "Nb": 266, "N": 411}, "debye_temperature_of_the_mean_frequency_K": 539, "widest_gap_cm-1": 157, "branch_groups": [{"branches": 58, "range_cm-1": [0, 413], "kinetic_energy_percent": {"N": 41, "Ba": 41, "Nb": 17}}, {"branches": 2, "range_cm-1": [461, 477], "kinetic_energy_percent": {"N": 72, "Nb": 28}}, {"branches": 10, "range_cm-1": [634, 836], "kinetic_energy_percent": {"N": 86, "Nb": 14}}, {"branches": 2, "range_cm-1": [878, 900], "kinetic_energy_percent": {"N": 98}}], "zero_point_energy_meV_per_atom": 52.3, "vibrational_free_energy_meV_per_atom": {"50 K": 52, "100 K": 48, "200 K": 32, "298 K": 7, "600 K": -109, "1000 K": -318}, "vibrational_entropy_J_per_K_mol_atoms": {"50 K": 3.7, "100 K": 10.1, "200 K": 20.6, "298 K": 28.3, "600 K": 43.9, "1000 K": 56.2}, "isochoric_heat_capacity_J_per_K_mol_atoms": {"50 K": 6.5, "100 K": 12.2, "200 K": 17.9, "298 K": 20.6, "600 K": 23.5, "1000 K": 24.4}, "isochoric_specific_heat_at_298_K_J_per_g_K": 0.302, "mean_on_site_force_constant_N_per_m": {"Ba": 85, "Nb": 578, "N": 184}, "rms_displacement_along_one_axis_at_298_K_Å": {"Ba": 0.1, "Nb": 0.073, "N": 0.109}, "rms_displacement_along_one_axis_at_0_K_Å": {"Ba": 0.039, "Nb": 0.033, "N": 0.065}, "rms_displacement_by_axis_at_298_K_Å": {"Ba": {"a": 0.107, "b": 0.095, "c": 0.097}, "Nb": {"a": 0.07, "b": 0.077, "c": 0.072}, "N": {"a": 0.116, "b": 0.11, "c": 0.102}}}, "structure": {"cell": {"a": 6.174, "b": 11.815, "c": 13.278, "beta": 91.49}, "sites": [["Ba", "8f", 0.2426, 0.1138, 0.4237], ["Ba", "8f", 0.2464, 0.1986, 0.8569], ["Nb", "8f", 0.2386, 0.498, 0.3338], ["N", "4e", 0, 0.0063, 0.25], ["N", "4e", 0, 0.567, 0.25], ["N", "8f", 0.1852, 0.3435, 0.3707], ["N", "8f", 0.223, 0.0895, 0.0495]], "relaxed_in": "r²SCAN", "starting_structure": "a calculated one from the Materials Project"}, "ground_state": {"method": "r²SCAN", "program": "dft", "energy_above_hull_meV_per_atom": 0, "magnetic_order": "none"}, "notes_on_the_results": {"notes": ["The zone's boundary is listed only where a wave doubles the cell. The softest mode there has 66% of its kinetic energy on Ba, 23% on Nb and 11% on N, and moves the atoms mostly along b. N moves furthest."]}, "run_times": {"this_property": ["r²SCAN single point, 170 runs: from 17 s (24 atoms, 64 k-points) to 70 s (48 atoms, 32 k-points) on 16 vCPUs (AMD EPYC), summing to 2.0 h.", "r²SCAN DFPT permittivity and Born charges with their ground state (24 atoms, 30 k-points, further k-points of its own for the field's response): 32 s on 16 vCPUs (AMD EPYC).", "phonopy, phonon spectrum and thermal properties from given force constants (24 atoms): 21 s on 4 vCPUs (Intel Xeon).", "phonopy, phonon density of states from given force constants (24 atoms): 8 s on 4 vCPUs (Intel Xeon).", "phonopy, phonon dispersion from given force constants (24 atoms): 2 s on 4 vCPUs (Intel Xeon).", "Together these used 32 vCPU-hours."]}}